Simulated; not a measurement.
{"step": "SiCl3N(CH3)2* → SiCl2N(CH3)2* + Cl*", "face": "C54-TiSi₂(111)", "about": "Part of a network of reactions for the thermal atomic layer deposition of TiSi2 on itself. The slab was cut from the crystal at rev-vdW-DF2's lattice (a = 4.805, b = 8.267, c = 8.541 Å), and is 6.9 Å thick, with its lowest 42% of atoms held and Si outermost. In rev-vdW-DF2 it had the lowest surface energy of 26 endings of 9 low-index faces that aren't polar, each in its smallest cell, at chemical potentials midway between those of the film's equilibria with its two neighbouring solids. In rev-vdW-DF2's tests of this slab with Cl, CO and an adatom, a finer k-mesh than the energies' moved an energy of adsorption by up to 0.01 eV (1.1%), a wider cell (where the site was the same) by 0.006 eV (0.5%), and more held layers by 0.04 eV (3.5%), where the percentages are of those energies' mean size. The film is taken to be this form of the crystal, though it may grow in another, or be amorphous.", "method": "Plane-wave PAW DFT in our DFT code. rev-vdW-DF2 made the structures and vibrations, from starts that learned potentials proposed, and r²SCAN+rVV10, optB88-vdW and RPBE are single points on those structures. optB88-vdW is close kin to rev-vdW-DF2, so their agreement shows little, and RPBE has no dispersion, so it binds large fragments too weakly. A star marks what is adsorbed. Each fragment is alone in its cell on a clean face, where a film that grows is crowded and rough. Energies are electronic, with no zero-point energy unless they say so. The slab is Ti24Si48, with its lowest 30 atoms held, in a cell of 1.36 nm² by 25 Å, with a dipole correction. Its k-mesh is 2×2 shifted for structures and 3×3 for energies, which are extrapolated from a Gaussian smearing of 0.2 eV. Each energy had a search for lower electronic states. rev-vdW-DF2's also tested for a magnet, and the other methods have spin only where it found one. Wavenumbers are with the slab held still, so by the reduced mass the stretch of a bond to one of its atoms is too low, by up to about half where that atom is much the lighter. Reactants and products are each at their lowest found, and apart, from runs that aren't among those timed here. For a metal complex that any cycle doses, a whole silane, H2, O2, O3 and N2O, that is only among the forms in which it lands from the gas. Free molecules and solids were relaxed in rev-vdW-DF2 too, in cells and meshes of their own, and each method has one cutoff for them and the slab. Atoms count as bonded within 1.22 times the sum of their covalent radii plus 0.1 Å, and hollows of different stacking aren't told apart.", "search": "The learned potential PET-MAD began 18 scans and 40 guesses with the bonds half made, and refined the lowest, which it also tried at 24 other places. Another learned potential climbed from 32 copies of the lowest tops. DFT tried 4 of the lowest paths, and a lower one may exist. Moves between sites and conformers are taken to be faster than the step. One calculator jumped between all these structures, which is the likely cause of any warning on its trajectory's energy.", "known_errors": ["Against 15 barriers of small molecules on Ru, Rh, Ir and NiAl, derived from measurements (three are those of functionals that match molecular beams, one of them RPBE), the mean absolute error was 0.41 eV (46% of the mean size) in rev-vdW-DF2, 0.50 (55%) in r²SCAN+rVV10, 0.35 (39%) in optB88-vdW and 0.16 (18%) in RPBE. On average rev-vdW-DF2 put the 7 from the gas 0.56 eV (77%) too low, the 5 splittings on the surface 0.29 eV (31%) too low and the 3 recombinations 0.28 eV (22%) too high. In rev-vdW-DF2, 29 differences between them of over 0.2 eV (0.87 on average) were 58% off, and 86% had the right sign. So rev-vdW-DF2 missed our pass mark (0.2 eV and 25%, with differences under 50% off and 85% right in sign). RPBE met it. Trends between faces are barely tested. No measured case had a halogen, a precursor or a large ligand, or was on Mo or a silicide.", "A random 162 steps were searched again on PET-MAD alone, about three times as hard and from another seed. In rev-vdW-DF2 its top was over 0.1 eV lower (about 14% of a typical barrier) in 24, and that much higher in 11. Only 10 of the lower ones were converged saddles that lead to the products, and those were at most 0.5 eV lower.", "As a test of the program alone, VASP made r²SCAN+rVV10 single points on the same structures for 1099 steps of smaller fragments without spin. Its barriers differed from our DFT code's by a mean 0.004 eV (0.6% of their mean size), and by at most 0.03."], "outcome": "The top is a saddle that was converged on DFT's forces, with a negative curvature along its mode. DFT relaxations from its two sides gave the structures before and after it. Those could stop at 0.05 eV/Å, so either may be a shelf and no true minimum.", "top_above_the_reactants_eV": {"rev-vdW-DF2": 0.8, "r²SCAN+rVV10": 0.95, "optB88-vdW": 0.88, "RPBE": 1.02, "range": "0.22 eV, 24% of their mean size (0.15 eV without RPBE)"}, "top_above_the_free_molecule_eV": {"rev-vdW-DF2": 0.14, "r²SCAN+rVV10": 0.28, "optB88-vdW": 0.09, "RPBE": 1.36, "range": "1.27 eV, 272% of their mean size (0.19 eV without RPBE)", "signs": "agree"}, "reaction_energy_eV": {"rev-vdW-DF2": -0.85, "r²SCAN+rVV10": -0.76, "optB88-vdW": -0.73, "RPBE": -0.46, "range": "0.39 eV, 56% of their mean size (0.12 eV without RPBE)", "signs": "agree"}, "rates": {"about": "By transition-state theory, at kT/h over the highest in free energy of the top and the two sides, with no tunnelling, diffusion or count of equivalent paths. Where two fragments meet, a constant is per site, and is to be multiplied by both coverages. The adsorbate's atoms vibrate harmonically on a rigid slab, with imaginary modes and those under 50 cm⁻¹ raised to that, which understates the entropy of what is loosely bound.", "°C": [200, 300, 400], "forward": {"rev-vdW-DF2_zero_point_change_to_the_top_eV": -0.06, "rev-vdW-DF2_prefactor_over_the_top_at_300_°C_per_s": "1.3e+12", "log10_rate_constant_per_s": {"rev-vdW-DF2": [4.2, 5.6, 6.6], "r²SCAN+rVV10": [2.6, 4.3, 5.5], "optB88-vdW": [3.3, 4.9, 6.0], "RPBE": [1.8, 3.6, 4.9], "range": [2.4, 2.0, 1.7], "range_without_RPBE": [1.6, 1.3, 1.1]}}, "backward": {"rev-vdW-DF2_zero_point_change_to_the_top_eV": -0.05, "rev-vdW-DF2_prefactor_over_the_top_at_300_°C_per_s": "1.0e+13", "log10_rate_constant_per_s": {"rev-vdW-DF2": [-4.2, -1.1, 1.0], "r²SCAN+rVV10": [-4.7, -1.6, 0.6], "optB88-vdW": [-3.6, -0.7, 1.4], "RPBE": [-2.3, 0.4, 2.3], "range": [2.4, 2.0, 1.7], "range_without_RPBE": [1.1, 0.9, 0.8]}}, "from_the_gas": {"about": "Of an ideal gas that is trapped at every collision, and then either leaves or takes this step, on 15 sites a nm².", "collisions_per_site_and_s_at_10_Pa": [6000.0, 5500.0, 5100.0], "log10_chance_per_collision": {"rev-vdW-DF2": [-7.0, -6.6, -6.3], "r²SCAN+rVV10": [-8.5, -7.9, -7.4], "optB88-vdW": [-6.5, -6.2, -6.0], "RPBE": [-20.0, -17.3, -15.5], "range": [13.5, 11.1, 9.5], "range_without_RPBE": [2.0, 1.7, 1.4]}}}, "in_rev-vdW-DF2": {"apart": {"SiCl3N(CH3)2*": "no bond to the slab", "SiCl2N(CH3)2*": "N to 1 Si; Si to 1 Si and 1 Ti", "Cl*": "Cl to 1 Si and 1 Ti"}, "along_the_path": {"before": {"eV_against_the_top_on_the_structures_mesh": -0.8, "parting_Si10–Cl11_Å": 2.04, "bonded": "no bond to the slab"}, "top": {"eV_against_the_top_on_the_structures_mesh": 0.0, "parting_Si10–Cl11_Å": 2.37, "bonded": "Si to 1 Si; Cl to 1 Ti"}, "after": {"eV_against_the_top_on_the_structures_mesh": -0.78, "parting_Si10–Cl11_Å": 3.86, "bonded": "Si to 1 Si; Cl to 1 Si and 1 Ti"}}, "at_the_top": {"bonds_to_the_slab_Å": {"Si10–Si(s)": [2.7], "Cl11–Ti(s)": [2.58]}, "own_bonds_Å": {"C1–N5": 1.46, "N5–C6": 1.43, "N5–Si10": 1.76, "Si10–Cl11": 2.37, "Si10–Cl12": 2.07, "Si10–Cl13": 2.1}, "bader_charge_e": -0.34, "bader_charges_e": {"C1": 0.32, "N5": -1.36, "C6": 0.34, "Si10": 2.38, "Cl11": -0.65, "Cl12": -0.74, "Cl13": -0.72}, "work_function_eV": {"clean": 4.68, "with_it": 4.82}, "d_band_centre_of_the_bonded_atoms_when_clean_eV": 1.13, "largest_move_of_a_slab_atom_Å": 0.19, "wavenumbers_cm-1": "63i 17 26 58 65 81 108 119 154 163 173 193 227 243 271 308 342 385 436 532 633 946 1040 1048 1097 1160 1233 1350 1383 1399 1416 1430 1447 2562 2853 2937 2953 3031 3041", "structure_Å": "C1 0.00 0.00 3.24; H2 0.15 -0.54 2.28; H3 -0.43 -0.71 3.96; H4 0.97 0.34 3.62; N5 -0.91 1.13 3.07; C6 -2.18 0.72 2.55; H7 -2.60 -0.10 3.16; H8 -2.09 0.30 1.50; H9 -2.90 1.55 2.51; Si10 -0.26 2.73 2.73; Cl11 1.39 4.04 1.66; Cl12 -1.81 4.09 2.92; Cl13 0.90 2.91 4.47; Si(s) -0.57 2.33 0.08; Ti(s) 1.03 4.13 -0.89"}}, "notes": ["SiCl3N(CH3)2* is taken as it lands from the gas, with no full bond from its Si to the slab. A form with one may be much lower, and may be the one in which it lands on another face.", "In RPBE the reactant lies above the free molecule at this structure, so that method's rates here mean little."], "run_times": ["a search for a fragment's poses with the learned potential PET-MAD (85 atoms): 1,061 s on 16 vCPUs (AMD EPYC).", "a search for a step's saddles with the learned potential PET-MAD (85 atoms): 1,168 s on 16 vCPUs (AMD EPYC).", "rev-vdW-DF2 search for a saddle and its ends in our DFT code, with the learned potential PET-MAD choosing the steps, 2 runs (85 atoms): 488 to 961 s each on 16 vCPUs (AMD EPYC).", "rev-vdW-DF2 relaxation of a slab in our DFT code (72 atoms): 25 s on 16 vCPUs (AMD EPYC).", "rev-vdW-DF2 single point on a slab in our DFT code, with a search for lower electronic states, 3 runs (72 to 85 atoms): 14 to 316 s each on 16 vCPUs (AMD EPYC).", "r²SCAN+rVV10 single point on a slab in our DFT code, with a search for lower electronic states, 2 runs (72 to 85 atoms): 85 to 166 s each on 16 vCPUs (AMD EPYC).", "optB88-vdW single point on a slab in our DFT code, with a search for lower electronic states, 2 runs (72 to 85 atoms): 27 to 48 s each on 16 vCPUs (AMD EPYC).", "RPBE single point on a slab in our DFT code, with a search for lower electronic states, 2 runs (72 to 85 atoms): 19 to 58 s each on 16 vCPUs (AMD EPYC).", "searches for saddles and their ends with a learned potential, and not DFT (85 atoms): 19 s on one shared H100.", "rev-vdW-DF2 force constants of an adsorbate by finite differences in our DFT code, 3 runs (85 atoms): 457 to 535 s each on 16 vCPUs (AMD EPYC)."]}